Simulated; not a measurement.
{"formula": "Sc6SbP2Se3", "space_group": "C2/m", "property": "Bader charges", "method": {"name": "r²SCAN, with Bader's analysis of the density", "program": "our DFT code", "known_error": "In our tests on over 100 crystals, our DFT code's and VASP's mean charges of an element differed by 0.01 e in the median, and by about 0.3 e at most, in perchlorates, where our DFT code's match a calculation with all the electrons."}, "notes": ["A Bader charge is not an oxidation state: in a salt it's usually smaller, and in an alloy it also counts how the atoms share the space.", "Our own script averages the atoms' charges, and gives any maximum of the density on a bond between two like atoms of a non-metal or metalloid to those atoms.", "Electrons between the atoms, as in an electride, count as an atom's unless the density has a maximum there.", "The values leave out spin–orbit coupling."], "structure": {"cell": {"a": 16.967, "b": 3.856, "c": 7.832, "beta": 103.49}, "sites": [["Sc", "4i", 0.1732, 0, 0.1129], ["Sc", "4i", 0.1744, 0, 0.5722], ["Sc", "4i", 0.4899, 0, 0.7339], ["Sb", "2a", 0, 0, 0], ["P", "4i", 0.3318, 0, 0.6619], ["Se", "2c", 0, 0, 0.5], ["Se", "4i", 0.3363, 0, 0.1657]], "relaxed_in": "r²SCAN", "starting_structure": "a calculated one from the Alexandria database"}, "values": {"mean_charges_e": {"Sc": 1.64, "Sb": -1.58, "P": -1.97, "Se": -1.44}, "mean_basin_volumes_Å3": {"Sc": 11.3, "Sb": 34.3, "P": 28.4, "Se": 30.1}}, "ground_state": {"method": "r²SCAN", "program": "our DFT code", "energy_above_hull_meV_per_atom": 39, "magnetic_order": "none"}, "run_times": {"this_property": ["Our DFT code, r²SCAN single point with Bader charges (12 atoms, 405 k-points): 18 s on 16 vCPUs (AMD EPYC)."]}}